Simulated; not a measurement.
{"material": "amorphous La₀.₈Y₀.₂O₁.₀₉N₀.₂₇ on monolayer MoSe₂", "family": "amorphous insulators on monolayer channels", "design": {"channel": "MoSe2", "host": "La", "guest": "Y", "share": 0.2, "nitrogen": 0.2}, "what": "one periodic stack of amorphous La₀.₈Y₀.₂O₁.₀₉N₀.₂₇ and monolayer MoSe₂, with two interfaces", "formula": "La36Mo12Y9H8N13O52Se24", "method": "A stack is periodic, with one perfect trigonal prismatic sheet of 12 formula units between the two faces of a film of the insulator. The film was melted and quenched alone by the learned potential PET-MAD, with every mass set to 25 u, and four hydrogens on each face, which extra anions balance (two H₂O in an oxide). Restraints kept it within 21 Å, the anions apart, and each hydrogen on an anion near its face. That potential, with D3's dispersion, laid the sheet on the film and set the stack's height. Then r²SCAN+rVV10 relaxed its atoms for up to about eight steps at Γ, and r²SCAN at one other k-point lined up the sheet and the film's middle by the potentials at their atoms. The insulator's edges are medians over 6 cells of the glass alone, which PET-MAD quenched and r²SCAN relaxed. They are from PBE0 with 1/ε∞ of exact exchange, in one snapshot of PET-MAD's zero-point and 300 K vibrations. The sheet is cut from the 2H crystal, as r²SCAN+rVV10 relaxes that. Its edges are the free sheet's in HSE06, each moved as spin–orbit coupling moves r²SCAN's. The code is our DFT code, but for the crystal, the spin–orbit shifts and the glass's ε∞, which are VASP's.", "check_against_measurements": {"summary": "This method failed its check, against 20 barriers for holes by photoemission on MoS₂ and WS₂ of one or more layers. A change of insulator was 1.31 eV off (root mean square), where 0.5 was allowed and predicting no change gives 1.28. The values were 1.0 eV off, and the worst, one each of TiO₂ and ZnO, 2.5 eV. Three changes of channel on silica were 0.95 eV off, against 0.57. Six conduction edges by internal photoemission were from 0.4 eV too low to 1.4 eV too high. These figures are from before hydrogen was tethered to the anions in the melt. The channel's gap, which the barrier for electrons subtracts, is unchecked, as are the density, the permittivity and the bonds.", "properties": {}}, "caveats": ["The barriers rest on the dipoles of the film's faces, which the potential and the assumed amount of hydrogen set, and the standard errors leave that out. The potential feels no long-range field, and nothing keeps a film unpolarised. So a stack's barriers are for the film's middle, between faces whose own can differ by 2 eV. An insulator that is grown on a sheet may meet it quite differently, and its screening of the sheet's gap isn't included.", "A stack has a gap if r²SCAN gives it over 0.3 eV at its one k-point. The others are averaged in, and the mean is unsound if they are the majority.", "By our own rule, a cell is partly crystallised if its cations' strongest Bragg peak is over half a perfect crystal's. Glassy ones have 0.15 to 0.4 of it, and some lie between.", "The hybrid's gaps of these glasses can miss those of real films by about 2 eV either way. Silica's is 9.9 eV against a measured 8.9 (Afanas'ev and Stesmans, 2000).", "The quick quench leaves defects in some films, such as molecules of water, or silicon with under four anions."], "this_stack": {"electron_barrier_ev": null, "hole_barrier_ev": null, "r2scan_gap_at_one_k_point_ev": 0.044}, "mean_of_all_stacks": {"electron_barrier_ev": null, "hole_barrier_ev": null, "percent_with_a_gap": 6.25}, "partly_crystallised": false, "strongest_bragg_peak_of_the_cations": 0.409, "closest_pair_across_without_hydrogen": {"atoms": "Se–O", "angstrom": 3.21}, "hydrogens_on_no_anion": 0, "oxygens_with_two_or_more_hydrogens": 0, "quench_ps": 15.6, "structure_from_learned_potential": {"lattice_angstrom": [[11.46, 0.0, 0.0], [-5.73, 9.924, 0.0], [0.0, 0.0, 25.68]], "sites_fractional": [["Mo", 0.1766, 0.6603, 0.0572], ["Se", 0.8426, 0.3276, 0.9914], ["Se", 0.8437, 0.3267, 0.1207], ["Mo", 0.3438, 0.9956, 0.0582], ["Se", 0.0103, 0.6604, 0.9929], ["Se", 0.0109, 0.663, 0.1209], ["Mo", 0.1786, 0.1603, 0.0562], ["Se", 0.843, 0.8256, 0.9909], ["Se", 0.8435, 0.8286, 0.1213], ["Mo", 0.3437, 0.495, 0.0573], ["Se", 0.011, 0.1608, 0.9913], ["Se", 0.0079, 0.1574, 0.1174], ["Mo", 0.5106, 0.8259, 0.0575], ["Se", 0.1778, 0.4954, 0.992], ["Se", 0.1758, 0.4934, 0.121], ["Mo", 0.5085, 0.3263, 0.058], ["Se", 0.1791, 0.9942, 0.9924], ["Se", 0.176, 0.9945, 0.1219], ["Mo", 0.6765, 0.6633, 0.0571], ["Se", 0.3444, 0.3295, 0.9929], ["Se", 0.3414, 0.327, 0.1218], ["Mo", 0.8415, 0.9911, 0.0549], ["Se", 0.5094, 0.6606, 0.9927], ["Se", 0.5095, 0.6603, 0.1225], ["Mo", 0.6767, 0.1613, 0.0565], ["Se", 0.3458, 0.8285, 0.9952], ["Se", 0.3431, 0.827, 0.122], ["Mo", 0.8442, 0.4938, 0.057], ["Se", 0.5093, 0.1613, 0.993], ["Se", 0.5115, 0.1616, 0.1227], ["Mo", 0.0103, 0.8288, 0.0565], ["Se", 0.6768, 0.4948, 0.9946], ["Se", 0.6758, 0.4958, 0.1208], ["Mo", 0.0098, 0.3282, 0.0556], ["Se", 0.6744, 0.9932, 0.9915], ["Se", 0.6769, 0.9933, 0.1195], ["O", 0.8544, 0.5184, 0.224], ["La", 0.0189, 0.0299, 0.802], ["La", 0.7725, 0.9098, 0.6486], ["Y", 0.5857, 0.9846, 0.7547], ["Y", 0.1485, 0.9598, 0.3007], ["O", 0.7614, 0.1803, 0.47], ["O", 0.8854, 0.3602, 0.7263], ["Y", 0.2738, 0.8665, 0.7297], ["N", 0.3425, 0.9935, 0.5354], ["O", 0.2023, 0.5292, 0.8382], ["N", 0.9648, 0.307, 0.3109], ["La", 0.1489, 0.9621, 0.5979], ["O", 0.3896, 0.9026, 0.802], ["La", 0.4889, 0.266, 0.3582], ["O", 0.4801, 0.5632, 0.8554], ["N", 0.59, 0.6846, 0.6652], ["O", 0.3925, 0.6596, 0.4766], ["La", 0.4626, 0.557, 0.3016], ["La", 0.141, 0.2844, 0.5808], ["O", 0.0691, 0.8474, 0.4535], ["O", 0.6324, 0.1746, 0.3408], ["O", 0.0712, 0.7068, 0.7866], ["N", 0.5166, 0.2728, 0.455], ["La", 0.3944, 0.7275, 0.8524], ["O", 0.8465, 0.4537, 0.6021], ["La", 0.1301, 0.5645, 0.3265], ["O", 0.0575, 0.4253, 0.5308], ["O", 0.8679, 0.7898, 0.7984], ["La", 0.1731, 0.0983, 0.4613], ["O", 0.2142, 0.0123, 0.7665], ["O", 0.5886, 0.525, 0.5489], ["O", 0.0729, 0.7315, 0.5513], ["Y", 0.2989, 0.0145, 0.8445], ["O", 0.4889, 0.3919, 0.7813], ["O", 0.908, 0.159, 0.6063], ["O", 0.1629, 0.4382, 0.6594], ["O", 0.0883, 0.9502, 0.8673], ["O", 0.2282, 0.8091, 0.8851], ["La", 0.8291, 0.0508, 0.5221], ["O", 0.9016, 0.521, 0.3242], ["Y", 0.5355, 0.1011, 0.4823], ["O", 0.1013, 0.2615, 0.7748], ["O", 0.8994, 0.7855, 0.6252], ["La", 0.9601, 0.7699, 0.7188], ["O", 0.6333, 0.2025, 0.5592], ["O", 0.3076, 0.9837, 0.6596], ["O", 0.8033, 0.1184, 0.2327], ["O", 0.3645, 0.5865, 0.7561], ["La", 0.9716, 0.7183, 0.861], ["N", 0.569, 0.399, 0.2804], ["O", 0.4477, 0.8574, 0.6935], ["O", 0.7616, 0.579, 0.7239], ["La", 0.06, 0.2709, 0.2323], ["La", 0.5163, 0.6947, 0.5522], ["N", 0.5621, 0.323, 0.648], ["O", 0.6317, 0.9266, 0.5797], ["O", 0.9557, 0.9848, 0.7123], ["La", 0.8369, 0.3933, 0.5143], ["O", 0.8191, 0.5666, 0.4721], ["O", 0.1957, 0.801, 0.3323], ["La", 0.6936, 0.3733, 0.7664], ["O", 0.3601, 0.0332, 0.2669], ["La", 0.2355, 0.783, 0.4876], ["La", 0.8241, 0.9316, 0.2865], ["N", 0.3822, 0.4371, 0.3842], ["La", 0.6155, 0.6569, 0.7704], ["La", 0.3762, 0.2056, 0.7009], ["O", 0.2394, 0.4479, 0.2766], ["La", 0.9393, 0.67, 0.393], ["O", 0.5599, 0.1589, 0.7339], ["O", 0.675, 0.7187, 0.2638], ["O", 0.6023, 0.837, 0.8038], ["O", 0.2841, 0.3217, 0.5106], ["O", 0.4183, 0.7257, 0.3371], ["O", 0.2524, 0.1036, 0.3641], ["O", 0.7216, 0.9539, 0.3618], ["La", 0.0907, 0.578, 0.6081], ["Y", 0.7736, 0.6034, 0.2856], ["La", 0.7155, 0.2438, 0.6444], ["O", 0.1278, 0.6804, 0.6907], ["La", 0.4512, 0.2745, 0.5627], ["La", 0.5582, 0.7841, 0.4146], ["Y", 0.2951, 0.41, 0.8087], ["O", 0.5165, 0.1856, 0.8585], ["N", 0.0187, 0.0193, 0.533], ["La", 0.7768, 0.3107, 0.2735], ["N", 0.3359, 0.713, 0.5909], ["La", 0.5347, 0.4059, 0.8805], ["N", 0.26, 0.1969, 0.6219], ["La", 0.9864, 0.222, 0.6976], ["La", 0.8982, 0.7691, 0.5206], ["N", 0.7618, 0.4846, 0.8531], ["La", 0.6956, 0.5544, 0.633], ["La", 0.429, 0.9276, 0.3345], ["O", 0.7068, 0.8134, 0.489], ["O", 0.2855, 0.2303, 0.86], ["O", 0.7517, 0.068, 0.6994], ["O", 0.6977, 0.5807, 0.3721], ["La", 0.5748, 0.4952, 0.4512], ["La", 0.2016, 0.4424, 0.4567], ["O", 0.4576, 0.9224, 0.4277], ["O", 0.1041, 0.5697, 0.4156], ["N", 0.0659, 0.0965, 0.2723], ["La", 0.8369, 0.1779, 0.3853], ["Y", 0.4394, 0.928, 0.607], ["Y", 0.3784, 0.6409, 0.6745], ["N", 0.0493, 0.2034, 0.4246], ["O", 0.9352, 0.8101, 0.3164], ["La", 0.1713, 0.2608, 0.3456], ["La", 0.0906, 0.5235, 0.7613], ["H", 0.5354, 0.3604, 0.2439], ["H", 0.7586, 0.0796, 0.2], ["H", 0.3943, 0.0782, 0.2343], ["H", 0.8282, 0.5157, 0.1883], ["H", 0.5751, 0.1679, 0.8798], ["H", 0.7826, 0.4285, 0.879], ["H", 0.221, 0.8097, 0.9225], ["H", 0.2294, 0.2016, 0.8907]]}, "structure_after_r2scan": {"lattice_angstrom": [[11.46, 0.0, 0.0], [-5.73, 9.924, 0.0], [0.0, 0.0, 25.68]], "sites_fractional": [["Mo", 0.2039, 0.6193, 0.0564], ["Se", 0.8689, 0.286, 0.9925], ["Se", 0.8707, 0.2902, 0.1214], ["Mo", 0.3694, 0.9535, 0.0588], ["Se", 0.0371, 0.6214, 0.992], ["Se", 0.0396, 0.6221, 0.1205], ["Mo", 0.2028, 0.1201, 0.0587], ["Se", 0.8696, 0.7864, 0.9924], ["Se", 0.8709, 0.787, 0.1227], ["Mo", 0.3706, 0.454, 0.058], ["Se", 0.0369, 0.1204, 0.993], ["Se", 0.035, 0.1198, 0.1221], ["Mo", 0.5372, 0.784, 0.0579], ["Se", 0.2047, 0.453, 0.9921], ["Se", 0.2037, 0.4546, 0.1218], ["Mo", 0.5343, 0.2831, 0.0584], ["Se", 0.2046, 0.9568, 0.9945], ["Se", 0.2019, 0.953, 0.1234], ["Mo", 0.703, 0.6221, 0.058], ["Se", 0.3691, 0.2859, 0.9941], ["Se", 0.3696, 0.2869, 0.1233], ["Mo", 0.87, 0.9519, 0.0573], ["Se", 0.5367, 0.6192, 0.9929], ["Se", 0.5364, 0.619, 0.1233], ["Mo", 0.7038, 0.12, 0.0582], ["Se", 0.3732, 0.7879, 0.9935], ["Se", 0.3696, 0.7846, 0.1223], ["Mo", 0.8713, 0.4546, 0.0566], ["Se", 0.5365, 0.1177, 0.9942], ["Se", 0.5369, 0.119, 0.1236], ["Mo", 0.037, 0.7885, 0.0573], ["Se", 0.7007, 0.4521, 0.9938], ["Se", 0.702, 0.4528, 0.1212], ["Mo", 0.0368, 0.2886, 0.0569], ["Se", 0.7032, 0.9532, 0.9933], ["Se", 0.7029, 0.9502, 0.1216], ["O", 0.8753, 0.5278, 0.2282], ["La", 0.0256, 0.0512, 0.8021], ["La", 0.7656, 0.9243, 0.6496], ["Y", 0.5852, 0.0025, 0.754], ["Y", 0.1288, 0.9589, 0.299], ["O", 0.7475, 0.2006, 0.4721], ["O", 0.8864, 0.3791, 0.7279], ["Y", 0.2783, 0.8956, 0.7254], ["N", 0.314, 0.0016, 0.5326], ["O", 0.1908, 0.5403, 0.8359], ["N", 0.9326, 0.3106, 0.3073], ["La", 0.1385, 0.9741, 0.5995], ["O", 0.3864, 0.9188, 0.7991], ["La", 0.4482, 0.2488, 0.3556], ["O", 0.4695, 0.5815, 0.8592], ["N", 0.594, 0.7023, 0.6716], ["O", 0.4277, 0.6295, 0.4665], ["La", 0.4422, 0.556, 0.299], ["La", 0.1344, 0.2913, 0.5754], ["O", 0.0474, 0.8544, 0.4524], ["O", 0.6114, 0.1672, 0.3425], ["O", 0.0771, 0.7311, 0.7854], ["N", 0.4731, 0.255, 0.4502], ["La", 0.3895, 0.7428, 0.848], ["O", 0.838, 0.4596, 0.5974], ["La", 0.0816, 0.5601, 0.3233], ["O", 0.0621, 0.451, 0.5277], ["O", 0.8719, 0.8108, 0.801], ["La", 0.1789, 0.114, 0.4626], ["O", 0.2143, 0.0327, 0.7652], ["O", 0.5777, 0.5331, 0.5518], ["O", 0.0509, 0.7329, 0.5497], ["Y", 0.3051, 0.033, 0.8426], ["O", 0.4923, 0.4184, 0.7852], ["O", 0.9011, 0.1924, 0.6051], ["O", 0.1597, 0.4746, 0.6691], ["O", 0.099, 0.9721, 0.8692], ["O", 0.2457, 0.8351, 0.8876], ["La", 0.8205, 0.0712, 0.5239], ["O", 0.8529, 0.5178, 0.3302], ["Y", 0.5168, 0.1045, 0.481], ["O", 0.1077, 0.2771, 0.772], ["O", 0.8865, 0.8034, 0.6229], ["La", 0.9583, 0.7906, 0.7185], ["O", 0.5929, 0.1748, 0.5658], ["O", 0.3195, 0.0179, 0.6557], ["O", 0.7683, 0.1147, 0.2304], ["O", 0.3656, 0.6136, 0.7575], ["La", 0.9772, 0.7372, 0.8595], ["N", 0.5663, 0.401, 0.2794], ["O", 0.4493, 0.8801, 0.6902], ["O", 0.7624, 0.5955, 0.7243], ["La", 0.0294, 0.2782, 0.2314], ["La", 0.5129, 0.7074, 0.5486], ["N", 0.5616, 0.34, 0.6518], ["O", 0.6286, 0.937, 0.5804], ["O", 0.957, 0.0049, 0.7128], ["La", 0.847, 0.422, 0.51], ["O", 0.7922, 0.5724, 0.4707], ["O", 0.1797, 0.8024, 0.3267], ["La", 0.6974, 0.3912, 0.7652], ["O", 0.3534, 0.0607, 0.2756], ["La", 0.2093, 0.7973, 0.4842], ["La", 0.7982, 0.9309, 0.2813], ["N", 0.355, 0.4044, 0.374], ["La", 0.6184, 0.6763, 0.7709], ["La", 0.3715, 0.229, 0.7038], ["O", 0.2105, 0.4505, 0.2771], ["La", 0.8971, 0.6825, 0.392], ["O", 0.5473, 0.1717, 0.7421], ["O", 0.6567, 0.7147, 0.2546], ["O", 0.6046, 0.8593, 0.8038], ["O", 0.2868, 0.3364, 0.5081], ["O", 0.4468, 0.744, 0.3357], ["O", 0.2113, 0.0914, 0.3649], ["O", 0.7411, 0.978, 0.361], ["La", 0.0898, 0.5928, 0.6077], ["Y", 0.7628, 0.6084, 0.2751], ["La", 0.7135, 0.2544, 0.6428], ["O", 0.1197, 0.7214, 0.6844], ["La", 0.4432, 0.279, 0.5691], ["La", 0.5959, 0.7877, 0.4088], ["Y", 0.2913, 0.4301, 0.8092], ["O", 0.5064, 0.2, 0.8721], ["N", 0.0222, 0.0487, 0.537], ["La", 0.7342, 0.2994, 0.2736], ["N", 0.3333, 0.7255, 0.5879], ["La", 0.5339, 0.4284, 0.8794], ["N", 0.2516, 0.2197, 0.6253], ["La", 0.9901, 0.24, 0.6961], ["La", 0.8834, 0.7814, 0.5212], ["N", 0.7622, 0.507, 0.8527], ["La", 0.6935, 0.5687, 0.6339], ["La", 0.4138, 0.9219, 0.3408], ["O", 0.7163, 0.842, 0.4917], ["O", 0.2837, 0.2504, 0.8585], ["O", 0.7528, 0.0896, 0.7001], ["O", 0.6661, 0.6325, 0.3776], ["La", 0.5341, 0.4795, 0.4549], ["La", 0.1955, 0.4605, 0.4539], ["O", 0.4323, 0.9212, 0.4308], ["O", 0.0776, 0.5648, 0.4131], ["N", 0.0446, 0.1025, 0.2684], ["La", 0.8238, 0.1951, 0.3873], ["Y", 0.4362, 0.9486, 0.6023], ["Y", 0.3842, 0.6648, 0.6745], ["N", 0.0416, 0.2273, 0.4265], ["O", 0.9132, 0.8099, 0.309], ["La", 0.1393, 0.2535, 0.3451], ["La", 0.095, 0.5469, 0.7555], ["H", 0.5089, 0.3611, 0.2462], ["H", 0.7175, 0.0733, 0.1991], ["H", 0.3923, 0.1122, 0.2444], ["H", 0.8767, 0.5348, 0.1909], ["H", 0.5713, 0.1791, 0.8865], ["H", 0.785, 0.4496, 0.8773], ["H", 0.2346, 0.8372, 0.9246], ["H", 0.2236, 0.2062, 0.8874]]}, "definitions": "The barrier for holes is the channel's valence edge less the insulator's, and that for electrons is the insulator's conduction edge less the channel's. By our own rule, the glass's valence edge passes over one filled level for every 20 anions, which in oxides usually puts it 0.2 to 0.7 eV under the highest, and with nitrogen can put it further. Its conduction edge passes over up to as many empty levels that are spread over fewer than ten atoms.", "notes_on_the_results": {"why_null": "Most of this design's stacks have no gap, so charge can cross their interfaces and pin the line-up. The mean barriers are left null, as are those of each stack with no gap."}, "run_times": ["r²SCAN and HSE06 on the channel in our DFT code, 2 runs (3 to 12 atoms): 10 to 58 s each on 16 vCPUs (AMD EPYC).", "melt, quench and vibrations of the glass with PET-MAD, 6 runs (92 atoms): 670 to 2,050 s each on 4 vCPUs (AMD EPYC, Intel Xeon).", "r²SCAN relaxation of the glass in our DFT code, 6 runs (92 atoms): 387 to 1,083 s each on 16 vCPUs (AMD EPYC, Intel Xeon).", "levels of the glass in our DFT code, once with HSE06 and twice with dielectric-dependent PBE0, 6 runs (92 atoms): 293 to 588 s each on 16 vCPUs (AMD EPYC, Intel Xeon).", "melt and quench of the film with PET-MAD, 16 runs (118 atoms): 1,355 to 2,340 s each on 4 vCPUs (AMD EPYC).", "relaxation of the sheet on the film with PET-MAD and D3, 16 runs (154 atoms): 227 to 676 s each on 4 vCPUs (AMD EPYC, Intel Xeon).", "r²SCAN+rVV10 relaxation of the stack in our DFT code, 16 runs (154 atoms): 108 to 465 s each on 16 vCPUs (AMD EPYC, Intel Xeon)."]}